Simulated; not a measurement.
{"formula": "BaLaAuTeSe2", "space_group": "Cmcm", "property": "spin–orbit splittings at the band edges", "method": {"name": "r²SCAN with spin–orbit coupling", "program": "dft", "known_error": "In our tests on 11 semiconductors with no atom heavier than tellurium, r²SCAN's split-off energies were typically 5% under the measured ones (in Carrier and Wei, arXiv:cond-mat/0403409), while its gaps are usually too narrow, and its spin splittings have had only one test against measurement (Sakano et al., arXiv:1205.3005)."}, "notes": ["The bands, and so the gap, were made self-consistent with spin–orbit coupling, with no atom moved.", "The crystal has an inversion, which with time reversal keeps every level twofold, so no band's spins are split.", "Coordinates of k are in the reciprocal axes of the conventional cell.", "The remaining notes are on the crystal's structure and ground state.", "The gap in r²SCAN+rVV10 is typically 20 to 30% too narrow, by our tests."], "caution": "Some of these results are doubtful; see the notes after them.", "values": {"r²SCAN_gap_without_the_coupling_eV": 1.45, "r²SCAN_gap_with_the_coupling_eV": 1.37, "valence_top_at": "Γ", "conduction_bottom_at": "near k = (0, 0.67, 0)", "valence_spin_splitting_meV": 0, "valence_spin_splitting_coefficient_α_eV_Å": 0, "conduction_spin_splitting_meV": 0, "conduction_spin_splitting_coefficient_α_eV_Å": 0}, "structure": {"cell": {"a": 4.371, "b": 14.642, "c": 11.563}, "sites": [["Ba", "4c", 0, 0.2272, 0.25], ["La", "4a", 0, 0, 0], ["Au", "4c", 0, 0.5272, 0.25], ["Te", "4c", 0, 0.9084, 0.25], ["Se", "8f", 0, 0.3656, 0.5664]], "relaxed_in": "r²SCAN+rVV10", "starting_structure": "a calculated one from the Open Quantum Materials Database"}, "ground_state": {"method": "r²SCAN+rVV10", "program": "dft", "energy_above_hull_meV_per_atom": 62, "magnetic_order": "none"}, "notes_on_the_results": {"notes": ["Without the coupling, the valence edge at Γ has three levels within 451 meV. With it, the second pair of levels there lies 225 meV lower than the first, and the third 590 meV lower. The closest fit to one threefold level has a split-off energy of 329 meV. That doesn't count as a value, since levels so far apart may be unrelated, and fit by chance.", "Without the coupling, the conduction edge isn't a threefold level that lies clear of the other bands, so it gets no split-off energy."]}, "run_times": {"this_property": ["r²SCAN single point, 2 runs (12 atoms): 12 s (24 k-points) and 22 s (120 k-points) on 4 vCPUs (AMD EPYC).", "r²SCAN single point with band energies (12 atoms, 24 k-points, bands at 57 k-points): 11 s on 16 vCPUs (AMD EPYC).", "r²SCAN single point with band energies (12 atoms, 24 k-points, bands at 12 k-points): 21 s on 4 vCPUs (AMD EPYC).", "r²SCAN+SOC single point with band energies (12 atoms, 24 k-points, with a search for the band edges over many further k-points): 33 s on 16 vCPUs (AMD EPYC).", "Together these used 15 vCPU-minutes."]}}